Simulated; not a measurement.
{"formula": "MgMoO4", "space_group": "P2/c", "property": "relaxed structure and ground state", "method": {"name": "B3LYP", "program": "dft", "in_general": "The crystal is relaxed with density functional theory in a plane-wave PAW code, using B3LYP, a hybrid functional that was fitted to molecules, with a fifth of exact exchange, with spin. DFT starts from a learned potential's guess (PET-MAD or PET-OMat) where that lies near the starting structure, and from the starting structure too where the guess goes far. A few collinear magnetic orders are tried wherever a moment survives, and the relaxation keeps the starting symmetry unless such an order lowers it. All this is at 0 K, for perfectly ordered crystals, without zero-point energy, spin–orbit coupling, a Hubbard U or long-range dispersion forces. Here r²SCAN relaxes each crystal first and searches its magnetic orders. B3LYP then relaxes it again on a coarser k-mesh, and its energy is corrected to the usual mesh by the change that r²SCAN shows between the two. In HSE06, where we tested it, that leaves an error of about 2 meV per atom in an insulator, and up to 20 in a metal. Where both functionals give a crystal no moments and a gap of over 0.15 eV, and r²SCAN shows that the coarser mesh displaces its structure, that is corrected in the same way.", "caveats": ["This is the dense wolframite form. The usual form is in C2/m, and is calculated apart."]}, "values": {"volume_Å3_per_atom": 11.12, "density_g_per_cm3": 4.59, "formation_energy_eV_per_atom": -2.484, "band_gap_eV": 4.3, "least_direct_gap_eV": 4.3, "magnetic_order": "none"}, "structure": {"cell": {"a": 4.714, "b": 5.76, "c": 4.913, "beta": 90.13}, "sites": [["Mg", "2e", 0, 0.1794, 0.25], ["Mo", "2f", 0.5, 0.6887, 0.25], ["O", "4g", 0.2453, 0.125, 0.5984], ["O", "4g", 0.2852, 0.3918, 0.0577]], "relaxed_in": "B3LYP", "starting_structure": "a calculated one from the Materials Cloud three-dimensional crystals database, as copied in the data set Massive Atomic Diversity", "before_relaxation": {"space_group": "P2/c", "cell": {"a": 4.697, "b": 5.69, "c": 4.884, "beta": 90.06}, "sites": [["Mg", "2e", 0, 0.1768, 0.25], ["Mo", "2f", 0.5, 0.6878, 0.25], ["O", "4g", 0.2428, 0.1214, 0.599], ["O", "4g", 0.2844, 0.3942, 0.0609]]}}, "notes_on_the_results": {"notes": ["Relaxed MgMoO₄: space group P2/c, 12 atoms in the primitive cell, 11.12 Å³ per atom, 4.59 g/cm³", "Neighbours: Mg has 6 O (2 at 2.05, 2 at 2.09 and 2 at 2.23 Å) [MgO₆ octahedron, angles 76 to 107°]. Mo has 6 O (2 at 1.77, 2 at 1.88 and 2 at 2.20 Å) [MoO₆ octahedron, uneven bonds, angles 73 to 105°]. O1 has 1 Mo at 1.77 Å and 2 Mg at 2.09 and 2.23 Å. O2 has 2 Mo at 1.88 and 2.20 Å and 1 Mg at 2.05 Å. The shortest Mg–Mg distance is 3.21 Å, Mo–Mo 3.28 Å and Mg–Mo 3.48 Å.", "Formation energy: −2.484 eV per atom, from hcp Mg (space group P6_3/mmc), bcc Mo (space group Im-3m) and O₂ molecules.", "Magnetism: no moments.", "r²SCAN had relaxed the crystal to 10.88 Å³ per atom.", "Band gap (B3LYP): 4.30 eV, direct, at the zone-boundary point k = (0, 0.5, 0). On this structure r²SCAN's gap is 2.94 eV, from the zone-boundary point k = (0.5, 0, 0) to the zone-boundary point k = (0, 0.5, 0), and its least direct gap is 2.98 eV. Here k is in the reciprocal axes of the conventional cell."]}, "run_times": {"this_calculation": ["r²SCAN single point, 4 runs (12 atoms): from 8 s (48 k-points) to 17 s (300 k-points) on 4 vCPUs, summing to 54 s.", "r²SCAN relaxation (12 atoms, 72 k-points, 5 steps): 14 s on 4 vCPUs (AMD EPYC).", "B3LYP relaxation (12 atoms, 48 k-points, 7 steps): 23 s on 16 vCPUs (AMD EPYC).", "r²SCAN single point with band energies (12 atoms, 72 k-points, bands at 139 k-points): 5 s on 16 vCPUs (AMD EPYC).", "r²SCAN single point with band energies, 2 runs (12 atoms, 72 k-points): 10 s (bands at 20 k-points) and 12 s (bands at 17 k-points) on 4 vCPUs (Intel Xeon).", "B3LYP single point with band energies (12 atoms, 64 k-points, bands at 3 k-points): 30 s on 16 vCPUs (Intel Xeon).", "Together these used 21 vCPU-minutes."]}}